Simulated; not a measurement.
{"material": "amorphous In₆₆Al₁₆Ga₁₁Sn₇ oxide", "nominal_atomic_percent": {"Al": 6.31, "Ga": 4.34, "In": 26.04, "O": 60.55, "Sn": 2.76}, "how_its_cells_were_made": "The learned potential PET-MAD-S 1.6 cooled 6 melts of about 100 atoms (starting temperature 3200 to 3600 K) at 69 to 79 K/ps, with its pressure corrected to DFT's, to 45% of their starting temperature, and then to 300 K in a few ps. VASP, in r²SCAN+rVV10 without spin, then relaxed each glass's atoms and volume at 0 K. Springs kept the hot anions from pairing. So fast a quench leaves more disorder than a real glass has, and the composition may really crystallise or unmix.", "cell": "Number 2 of 6. One cell's values scatter about the glass's.", "atoms_in_the_cell": {"Al": 7, "Ga": 5, "In": 26, "O": 61, "Sn": 2}, "structure": {"method": "A learned potential's quench, last relaxed in r²SCAN+rVV10 by our DFT code.", "cubic_cell_side_angstrom": 10.811, "positions_angstrom": {"Al": [[4.57, 2.46, 3.72], [7.79, 8.63, 7.12], [1.17, 2.11, 10.13], [0.32, 1.69, 4.87], [8.97, 8.5, 1.96], [3.25, 4.59, 4.79], [4.77, 8.51, 8.65]], "Ga": [[6.48, 9.28, 10.8], [8.91, 3.45, 5.31], [6.02, 6.26, 0.1], [9.65, 3.32, 8.41], [9.16, 8.0, 9.77]], "In": [[2.79, 7.72, 4.11], [3.37, 4.02, 0.89], [6.54, 1.2, 1.86], [7.69, 5.79, 8.28], [3.24, 2.41, 7.17], [8.29, 0.3, 4.86], [0.16, 9.03, 4.49], [4.11, 5.28, 8.08], [3.15, 7.36, 0.85], [10.03, 2.1, 1.99], [3.97, 0.72, 10.36], [2.31, 0.48, 2.31], [1.61, 7.98, 7.71], [5.88, 4.89, 2.87], [5.56, 7.27, 5.74], [5.75, 8.97, 3.06], [8.88, 5.27, 0.57], [8.27, 6.46, 4.22], [6.37, 3.27, 9.89], [0.66, 0.3, 7.46], [6.27, 0.59, 7.61], [8.89, 0.57, 9.94], [1.12, 5.56, 9.88], [6.23, 3.6, 6.19], [0.86, 9.55, 10.6], [0.62, 5.18, 6.09]], "O": [[3.69, 7.36, 7.86], [8.36, 1.49, 0.98], [0.79, 6.1, 7.9], [2.21, 1.41, 8.84], [3.98, 6.18, 4.85], [1.64, 4.9, 4.19], [0.12, 9.41, 8.66], [4.82, 10.27, 8.9], [2.63, 10.22, 0.6], [4.61, 0.88, 6.41], [3.88, 8.37, 2.43], [6.71, 10.75, 3.57], [8.92, 4.44, 7.09], [7.44, 4.52, 4.6], [7.08, 1.43, 9.27], [1.93, 1.4, 5.8], [6.01, 5.56, 6.86], [7.83, 10.32, 6.76], [1.79, 5.56, 1.22], [1.16, 7.59, 5.63], [10.72, 3.1, 5.89], [10.2, 4.17, 1.79], [1.02, 7.59, 2.9], [2.02, 9.88, 3.97], [6.27, 6.85, 3.58], [2.71, 4.42, 6.62], [8.36, 4.05, 9.6], [0.86, 1.6, 3.16], [2.3, 9.84, 6.97], [6.14, 8.25, 7.61], [5.09, 3.08, 8.0], [8.86, 7.54, 7.97], [4.97, 2.45, 0.39], [2.31, 2.19, 0.69], [3.82, 3.93, 3.01], [9.29, 9.43, 3.43], [10.01, 5.43, 4.53], [7.68, 7.9, 5.53], [3.0, 4.63, 9.71], [6.93, 4.78, 1.07], [7.25, 8.65, 1.56], [10.45, 0.09, 5.54], [10.19, 6.5, 10.36], [5.47, 10.57, 0.85], [0.31, 3.56, 9.57], [0.06, 0.9, 0.08], [5.16, 7.98, 10.34], [9.81, 9.02, 0.51], [4.41, 3.26, 5.26], [6.16, 2.74, 3.12], [4.59, 5.83, 1.2], [9.32, 2.02, 4.03], [4.51, 8.97, 4.97], [9.23, 6.75, 2.3], [1.96, 7.78, 10.06], [7.68, 6.86, 10.28], [7.61, 2.11, 6.09], [9.92, 1.48, 8.31], [7.87, 9.56, 9.61], [3.9, 0.88, 3.57], [5.81, 5.25, 9.39]], "Sn": [[0.39, 5.67, 2.78], [3.31, 10.61, 5.38]]}}, "density": {"method": "The volume that VASP's r²SCAN+rVV10 gave after the learned potential's quench.", "known_error": "It was 4% from the measured density (root mean square) in 45 oxide glasses and dense films.", "g_per_cm3": 6.22}, "thermal_conductivity": {"method": "Calculated by the harmonic theory of Allen and Feldman, in r²SCAN+rVV10 without spin, by our plane-wave PAW DFT code. That relaxed the cell's atoms again at its volume, to 0.003 eV/Å, and found its force constants by perturbation theory, at 500 eV and Γ. They were interpolated to 4×4×4 wavevectors, with the long-ranged forces of the Born charges. A mode's diffusivity sums its couplings to the others by the heat flux, and we gave that sum's delta function a Gaussian's standard deviation of 1.1 meV, which is four spacings of the lower half of the modes. The modes have Bose–Einstein statistics, and the structure is frozen at every temperature. Anharmonicity, the long free paths of sound waves, any electrons' heat and a film's interfaces are left out.", "known_error": "It usually reads low, and it failed its check on films. For about 55 bulk oxide glasses at room temperature, it gave a median 0.8 of the measured value, and 0.65 to 1.1 for eight in ten. About a quarter of those were measured as diffusivities, which we multiplied by our own heat capacities. For 19 oxide and nitride films the median was 0.8 too, but that range was 0.5 to 1.6, and it predicted the changes between one laboratory's films no better than assuming none. In–Zn and In–Ga–Zn oxides read 0.45 to 0.75, and no oxide of Hf or Zr could be checked. Other temperatures are nearly unchecked, and the cold values can be much lower still, as Si₃N₄'s was at 100 K.", "at_300_k_w_per_m_k": 0.759, "along_x_y_and_z_at_300_k_w_per_m_k": [0.788, 0.732, 0.757], "by_temperature_w_per_m_k": {"100 K": 0.427, "150 K": 0.56, "200 K": 0.652, "250 K": 0.715, "300 K": 0.759, "400 K": 0.813, "500 K": 0.843, "600 K": 0.86}}, "dielectric_response": {"method": "Perturbation theory in r²SCAN+rVV10 by our DFT code, on a shifted 2×2×2 mesh, with the ions' part from the harmonic modes at Γ. One soft mode can dominate that part in a cell.", "known_error": "These weren't themselves checked against measurements. In 356 oxide cells both constants were a median 2% above those of a method in VASP, whose static constant erred by about 25% against measured oxides. That one was 1.6 to 1.8 times too high for five of nine films with much La or Zr, and only 0.4 to 0.6 of the four highest measured constants, those of Nb₂O₅, SrTa₂O₆, LaLuO₃ and a bismuth borate.", "electronic_dielectric_constant": 4.11, "static_dielectric_constant": 19.6, "mean_born_charges_e": {"Al": 2.76, "Ga": 3.03, "In": 3.26, "O": -2.09, "Sn": 4.11}}, "run_times": ["r²SCAN+rVV10 relaxation, perturbation theory with a field and Allen–Feldman sums in our DFT code (101 atoms): 572 s on 16 vCPUs (AMD EPYC)."]}